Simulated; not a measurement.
{"formula": "BaInMoF6", "space_group": "P-3", "property": "band gap", "method": {"name": "HSE06, without phonons or spin–orbit coupling", "program": "dft", "known_error": "In our one test on a magnet of a 4d or 5d metal HSE06's gap was about 2 eV wider than the measured one, and in 44 magnetic insulators of 3d metals it missed by 0.7 eV on average."}, "notes": ["HSE06's band edges were sought on its k-mesh, at points where the ground state's bands lie at or near their edges, and where its own levels pointed to a narrower gap. So a place that symmetry doesn't fix is usually taken from those bands, and is only rough.", "Excitations within a partly filled d shell can absorb light far below this gap.", "HSE06 with spin–orbit coupling isn't set up here for magnets.", "Spin–orbit coupling, which is left out, may change this gap.", "An atomic sphere holds only a third to three quarters of a 4d or 5d ion's spin.", "Coordinates of k are in the reciprocal axes of the conventional cell.", "The remaining notes are on the crystal's structure and ground state.", "The gap in r²SCAN+U may be too narrow, but a U on Mo or W can also open a gap in a crystal that is really a metal.", "r²SCAN+U can choose the wrong magnetic order, or give one to a crystal that really has none."], "caution": "The crystal's structure or ground state is in some doubt; see the notes after the results.", "structure": {"cell": {"a": 6.639, "c": 8.344}, "sites": [["Ba", "2d", "1/3", "2/3", 0.1918], ["In", "1a", 0, 0, 0], ["In", "1b", 0, 0, 0.5], ["Mo", "2d", "1/3", "2/3", 0.749], ["F", "6g", 0.0422, 0.3982, 0.6405], ["F", "6g", 0.0895, 0.6812, 0.8955]], "relaxed_in": "r²SCAN+U (U = 2.7 eV on Mo)", "starting_structure": "a calculated one from the Alexandria database"}, "values": {"band_gap_eV": 2.76, "gap_type": "indirect", "valence_top_at": "near k = (0.33, 0.33, 0.29)", "conduction_bottom_at": "Γ", "least_direct_gap_eV": 2.94, "least_direct_gap_at": "Γ", "band_gap_with_spin_orbit_eV": null, "sizes_of_the_largest_moments_within_atomic_spheres_μB": {"Mo": 1.74}}, "ground_state": {"method": "r²SCAN+U", "program": "dft", "energy_above_hull_meV_per_atom": 111, "band_gap_eV": 2.61, "magnetic_order": "antiferromagnetic", "kind_of_order_is_decided_in_this_method": false}, "notes_on_the_results": {"notes": ["The remaining notes are on the crystal's structure and ground state.", "The crystal's relaxation began in space group P-31c with 18 atoms in the primitive cell, and didn't keep that symmetry.", "The lowest calculated mixture of competing phases rests on the fitted energy of Mo, with which that metal's compounds are usually off by 0.1 eV for each of its atoms, and seldom by over 0.3. Alloys and other metal-rich compounds of Mo are left out in r²SCAN+U, and one of them might lower the mixture.", "The magnetic order is undecided, since the lowest states are too close to rank with confidence.", "The gap depends on the order: in r²SCAN+U and on the same k-points, another state, with a net moment of 3.0 μB per formula unit, has a gap that is 0.16 eV narrower."]}, "run_times": {"this_property": ["HSE06 single point with band energies (18 atoms, 24 k-points, bands at 2 k-points, spin-polarised): 78 s on 16 vCPUs (AMD EPYC).", "PBEsol+U single point (18 atoms, 9 k-points, spin-polarised): 14 s on 4 vCPUs (AMD EPYC).", "HSE06 single point (18 atoms, 24 k-points, spin-polarised): 2.0 min on 16 vCPUs (AMD EPYC).", "Together these used 54 vCPU-minutes."]}}